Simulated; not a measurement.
{"formula": "LiCdP", "space_group": "F-43m", "property": "an insulator's gap by self-consistent GW, the same whatever the starting functional", "method": {"name": "QSGW, starting from the crystal as relaxed in r²SCAN", "program": "VASP 6.6.1; our DFT code", "as_run": ["QSGW, by VASP on top of our DFT code's G₀W₀, on the structure that r²SCAN relaxed in our DFT code, without spin–orbit coupling or phonons. Starting from HSE06, the levels and orbitals are iterated in both G and the screening."], "by_quantity": ["band gap, least direct gap: QSGW"], "in_general": "Quasiparticle self-consistent GW iterates the levels and orbitals until they reproduce themselves, so it doesn't depend on the starting functional. Its screening lacks the attraction between electrons and holes and is too weak, so its gaps were 0.55 eV wider than measured ones on average over 154 crystals (Großmann and colleagues, 2025). Spin–orbit coupling and phonons, which both narrow gaps, are left out. Our DFT code calculates the first step and VASP the further cycles. Our own scripts extrapolate the first step in plane waves and k-points, add the cycles' change, corrected for their coarse mesh, and interpolate onto denser bands."}, "notes": ["QSGW, by VASP on top of our DFT code's G₀W₀, on the structure that r²SCAN relaxed in our DFT code, without spin–orbit coupling or phonons. Starting from HSE06, the levels and orbitals are iterated in both G and the screening."], "values": {"band_gap_by_QSGW_in_eV": 1.65, "least_direct_gap_by_QSGW_in_eV": 1.65}, "structure": {"cell": {"a": 6.092}, "sites": [["Li", "4a", 0, 0, 0], ["Cd", "4b", 0.5, 0.5, 0.5], ["P", "4c", 0.25, 0.25, 0.25]], "relaxed_in": "r²SCAN", "starting_structure": "a calculated one from the Open Quantum Materials Database"}, "notes_on_the_results": {"notes": ["Band gap by QSGW: 1.65 eV, direct, at Γ.", "Between the two edge states HSE06 gives a gap of 1.41 eV, one step of GW from it gives 1.58 and QSGW gives 1.65."], "on_the_method": {"caveats": ["The numerical error is about ±0.08 eV, its largest part from the first step's extrapolations."], "uncertainty_of_the_calculation": {"band gap": "0.08 eV"}}}, "run_times": {"this_calculation": ["Our DFT code, G₀W₀@HSE06 quasiparticle energies with their ground state, 2 runs (3 atoms, 142 bands, 100 eV screening cutoff): 13 s (5×5×5 k-mesh) and 30 s (7×7×7 k-mesh) on 4 vCPUs (AMD EPYC).", "Our DFT code, G₀W₀@r²SCAN quasiparticle energies with their ground state, 4 runs (3 atoms, 2×2×2 k-mesh): from 4 s (142 bands, 100 eV screening cutoff) to 30 s (1,900 bands, 600 eV screening cutoff) on 4 vCPUs (Intel Xeon), summing to 52 s.", "Our DFT code, r²SCAN single point with band energies (3 atoms, 6×6×6 k-mesh, bands at 28 k-points): 4 s on 4 vCPUs (Intel Xeon)."]}}